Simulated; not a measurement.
{"formula": "C8HN4O2Rb", "space_group": "P2_1/c", "property": "Bader charges", "method": {"name": "r²SCAN+rVV10, with Bader's analysis of the density", "program": "our DFT code", "known_error": "In our tests on over 100 crystals, our DFT code's and VASP's mean charges of an element differed by 0.01 e in the median, and by about 0.3 e at most, in perchlorates, where our DFT code's match a calculation with all the electrons."}, "notes": ["Sites are numbered by element in the order of the structure's list, and are given only where an element's atoms differ by 0.05 e or more.", "A Bader charge is not an oxidation state: in a salt it's usually smaller, and in an alloy it also counts how the atoms share the space.", "Our own script averages the atoms' charges, and gives any maximum of the density on a bond between two like atoms of a non-metal or metalloid to those atoms.", "The remaining notes are on the crystal's structure and ground state.", "The gap in r²SCAN+rVV10 is typically 20 to 30% too narrow, by our tests."], "values": {"mean_charges_e": {"Rb": 0.91, "C": 0.78, "O": -1.22, "N": -1.3, "H": 0.51}, "charges_of_unlike_sites_e": {"C1": 1.48, "C2": 0.95, "C3": 1.55, "C4": 0.12, "C5": 0.97, "C6": 0.91, "C7": 0.24, "C8": 0.0}, "mean_basin_volumes_Å3": {"Rb": 25.5, "C": 8.4, "O": 18.3, "N": 19.5, "H": 3.2}}, "structure": {"cell": {"a": 4.106, "b": 9.549, "c": 21.546, "beta": 96.1}, "sites": [["Rb", "4e", 0.152, 0.1102, 0.4019], ["C", "4e", 0.1655, 0.1178, 0.2204], ["C", "4e", 0.275, 0.5159, 0.4375], ["C", "4e", 0.3176, 0.2074, 0.6565], ["C", "4e", 0.3385, 0.0526, 0.1724], ["C", "4e", 0.3338, 0.7379, 0.9576], ["C", "4e", 0.3742, 0.5922, 0.6694], ["C", "4e", 0.3958, 0.6466, 0.4199], ["C", "4e", 0.4339, 0.1553, 0.1324], ["O", "4e", 0.0451, 0.0618, 0.2634], ["O", "4e", 0.3623, 0.0918, 0.6353], ["N", "4e", 0.1545, 0.2381, 0.7069], ["N", "4e", 0.1742, 0.0928, 0.9498], ["N", "4e", 0.2728, 0.6484, 0.9909], ["N", "4e", 0.3968, 0.7134, 0.6679], ["H", "4e", 0.0638, 0.1623, 0.7334]], "relaxed_in": "r²SCAN+rVV10", "starting_structure": "a calculated one from the Materials Cloud three-dimensional crystals database, as copied in the data set Massive Atomic Diversity"}, "ground_state": {"method": "r²SCAN+rVV10", "program": "our DFT code", "energy_above_hull_meV_per_atom": 286, "magnetic_order": "none"}, "run_times": {"this_property": ["Our DFT code, r²SCAN+rVV10 single point with Bader charges (64 atoms, 54 k-points): 42 s on 16 vCPUs (Intel Xeon)."]}}